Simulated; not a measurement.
{"fragment": "C", "formula": "C", "face": "ε-TaN(10-11)", "about": "Part of a network of reactions for the thermal atomic layer deposition of TaN on itself. The slab was cut from the crystal at rev-vdW-DF2's lattice (a = 5.210, c = 2.913 Å), and is 9.2 Å thick, with its lowest 58% of atoms held and N outermost. In rev-vdW-DF2 it had the lowest surface energy of 12 endings with the film's own formula, of 4 low-index faces that aren't polar, each in its smallest cell. In rev-vdW-DF2's tests of this slab with Cl, CO and an adatom, a finer k-mesh than the energies' moved an energy of adsorption by up to 0.02 eV (0.7%), a wider cell (where the site was the same) by 0.006 eV (0.3%), and more held layers by 0.03 eV (1.1%), where the percentages are of those energies' mean size. Vibrations are taken on a rigid slab, so by the reduced mass the stretch of a bond to one of its N, other than H's, can be a quarter or more too low. The film is taken to be this form of the crystal, though it may grow in another, or be amorphous.", "method": "Plane-wave PAW DFT. rev-vdW-DF2 made the structures and vibrations, from starts that learned potentials proposed, and r²SCAN+rVV10, optB88-vdW and RPBE are single points on those structures. optB88-vdW is close kin to rev-vdW-DF2, so their agreement shows little, and RPBE has no dispersion, so it binds large fragments too weakly. A star marks what is adsorbed. Each fragment is alone in its cell on a clean face, where a film that grows is crowded and rough. Energies are electronic, with no zero-point energy unless they say so. The slab is Ta48N48, with its lowest 56 atoms held, in a cell of 1.12 nm² by 22.5 Å, with a dipole correction. Its k-mesh is 2×2 shifted for structures and 3×3 shifted for energies, which are extrapolated from a Gaussian smearing of 0.2 eV. Each energy had a search for lower electronic states. rev-vdW-DF2's also tested for a magnet, and the other methods have spin only where it found one. Free molecules and solids were relaxed in rev-vdW-DF2 too, in cells and meshes of their own, and each method has one cutoff for them and the slab. Atoms count as bonded within 1.22 times the sum of their covalent radii plus 0.1 Å, and hollows of different stacking aren't told apart. Wavenumbers are with the slab held still, so by the reduced mass the stretch of a bond to one of its atoms is too low, by up to about half where that atom is much the lighter.", "search": "The learned potential PET-MAD relaxed 32 starts, which were made by docking it at random sites. Another learned potential relaxed 48 more starts. DFT relaxed 2 of the proposed structures.", "known_errors": ["Against 9 binding energies of H, O and small molecules on Ru, Rh and Ir, derived from measurements, the mean absolute error was 0.33 eV (29% of the mean size) in rev-vdW-DF2, 0.49 (43%) in r²SCAN+rVV10, 0.33 (29%) in optB88-vdW and 0.29 (25%) in RPBE. In rev-vdW-DF2, all of them were too strong. RPBE's error is mostly that of NH₃ and two alkanes, which it binds too weakly or not at all. In rev-vdW-DF2, 7 differences between them of over 0.2 eV (0.61 on average) were 25% off, and 100% had the right sign. So rev-vdW-DF2 missed our pass mark (0.2 eV and 25%, with differences under 50% off and 85% right in sign). Trends between faces are barely tested. No measured case had a halogen, a precursor or a large ligand, or was on Mo or a compound.", "A random 75 early fragments were searched again, about three times as hard and from another seed. In rev-vdW-DF2 that found a state over 0.1 eV lower (3% of a mean formation energy) in 6 of them, by at most 0.8 eV. The larger ones among them had had about 50 to 65 starts on PET-MAD, where later ones have 112."], "formation_energy_eV": {"reaction": "CH4(g) → C* + 2 H2(g)", "rev-vdW-DF2": 1.76, "r²SCAN+rVV10": 1.89, "optB88-vdW": 1.68, "RPBE": 1.99, "range": "0.31 eV, 17% of their mean size (0.21 eV without RPBE)", "signs": "agree"}, "in_rev-vdW-DF2": {"bonded": "C to 3 Ta", "bonds_to_the_slab_Å": {"C1–Ta(s)": [2.08, 2.14, 2.24]}, "bader_charge_e": -1.37, "work_function_eV": {"clean": 4.28, "with_it": 4.6}, "d_band_centre_of_the_bonded_atoms_when_clean_eV": 0.94, "largest_move_of_a_slab_atom_Å": 0.23, "wavenumbers_cm-1": "378 470 586", "poses_and_their_eV_above_it_on_the_structures_mesh": [["C to 3 Ta", 0.0], ["C to 1 N and 3 Ta", 0.3]], "structure_Å": "C1 0.00 0.00 0.36; Ta(s) 1.52 -0.61 -1.17; Ta(s) -1.77 -0.55 -0.72; Ta(s) 0.21 1.90 -0.47"}, "run_times": ["a search for a fragment's poses with the learned potential PET-MAD (97 atoms): 66 s on 16 vCPUs (AMD EPYC).", "relaxations with a learned potential, and not DFT (97 atoms): 5 s on one shared H100.", "rev-vdW-DF2 relaxation of a slab, 3 runs (96 to 97 atoms): 72 to 306 s each on 16 vCPUs (AMD EPYC, Intel Xeon).", "rev-vdW-DF2 single point on a slab, with a search for lower electronic states, 3 runs (96 to 97 atoms): 37 to 511 s each on 16 vCPUs (AMD EPYC).", "r²SCAN+rVV10 single point on a slab, with a search for lower electronic states, 2 runs (96 to 97 atoms): 208 to 267 s each on 16 vCPUs (AMD EPYC).", "optB88-vdW single point on a slab, with a search for lower electronic states, 2 runs (96 to 97 atoms): 66 to 68 s each on 16 vCPUs (AMD EPYC).", "RPBE single point on a slab, with a search for lower electronic states, 2 runs (96 to 97 atoms): 85 to 266 s each on 16 vCPUs (AMD EPYC, Intel Xeon).", "rev-vdW-DF2 force constants of an adsorbate by finite differences in the DFT code (97 atoms): 132 s on 16 vCPUs (AMD EPYC)."]}